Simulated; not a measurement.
{"formula": "Ge4Se3S", "space_group": "Pmn2_1", "property": "spin–orbit splittings at the band edges", "method": {"name": "r²SCAN with spin–orbit coupling", "program": "dft", "known_error": "In our tests on 11 semiconductors with no atom heavier than tellurium, r²SCAN's split-off energies were typically 5% under the measured ones (in Carrier and Wei, arXiv:cond-mat/0403409), while its gaps are usually too narrow, and its spin splittings have had only one test against measurement (Sakano et al., arXiv:1205.3005)."}, "notes": ["The bands, and so the gap, were made self-consistent with spin–orbit coupling, with no atom moved.", "Coordinates of k are in the reciprocal axes of the conventional cell."], "structure": {"cell": {"a": 11.241, "b": 5.733, "c": 5.728}, "sites": [["Ge", "2a", 0, 0.2074, 0], ["Ge", "2a", 0, 0.7789, 0.4755], ["Ge", "4b", 0.2488, 0.7232, 0.9951], ["Se", "2a", 0, 0.2253, 0.5438], ["Se", "4b", 0.2499, 0.2703, 0.0458], ["S", "2a", 0, 0.7881, 0.0502]], "relaxed_in": "r²SCAN", "starting_structure": "a calculated one from the Alexandria database"}, "values": {"r²SCAN_gap_without_the_coupling_eV": 0.97, "r²SCAN_gap_with_the_coupling_eV": 0.92, "valence_top_at": "near k = (0.02, 0.5, 0.29)", "conduction_bottom_at": "near k = (0.05, 0.5, 0.47)", "valence_spin_splitting_meV": 9, "conduction_spin_splitting_meV": 52}, "measured": ["Measured on GeS0.25Se0.75 (alloy, Pnma): band gap 1.27 eV (nanostructure, diffuse reflectance)."], "ground_state": {"method": "r²SCAN", "program": "dft", "energy_above_hull_meV_per_atom": 94, "magnetic_order": "none"}, "notes_on_the_results": {"notes": ["Without the coupling, neither edge is a threefold level that lies clear of the other bands, so no split-off energy is given.", "Spins at the valence edge: the band's two branches lie 8.7 meV apart. The edge is a valley away from the k-points at which time reversal makes them meet, so it has no linear coefficient.", "Spins at the conduction edge: the next level's spin isn't opposed to the edge's. The edge and the nearest level with an opposed spin lie 52 meV apart. The edge lies 0.045 Å⁻¹ from the zone-boundary point k = (0, 0.5, 0.5), where time reversal makes them meet, and 15 meV lower than the band there. At that point the level is fourfold, or nearly, so no one linear coefficient describes it. In the directions that were tried, a step of 0.004 Å⁻¹ parts the two levels nearest the gap as an α of up to 0.13 eV Å would, which doesn't count.", "The remaining notes are on the crystal's structure and ground state.", "At its size, the gap in r²SCAN is typically 20 to 40% too narrow, by our tests, and can be under half the real one."]}, "run_times": {"this_property": ["r²SCAN+SOC single point with band energies (16 atoms, 24 k-points, with a search for the band edges over many further k-points): 2.1 min on 16 vCPUs (AMD EPYC)."]}}